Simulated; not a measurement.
{"formula": "KNaAmTaO5", "space_group": "P4/nmm", "property": "electric field gradients and quadrupole couplings", "method": {"name": "r²SCAN", "program": "dft", "known_error": "In our tests on 74 crystals, none a known magnet or with a U, 83 quadrupole couplings lay typically 10% from the measured ones, but small ones can be far off, and in four salts with nearly degenerate d orbitals Fe's Mössbauer splittings were mostly 1.6 to 3 times too large."}, "notes": ["The gradients are for atoms at rest. Vzz is the tensor's principal value of largest size. A coupling is the size of eQVzz/h, for the isotope's tabulated quadrupole moment Q (Stone, IAEA, INDC(NDS)-0833, 2021). A site's number counts its element's sites in the structure's order.", "Spin–orbit coupling is left out, which can move the gradients at and beside Am and Ta. In our tests it moved some heavy elements' by next to nothing, and Bi's in Bi₂Se₃ by over half.", "The gradients are those of the magnetic state, whose order, uneven filling of the orbitals or slight distortion can give a site a gradient or an asymmetry that the structure's symmetry forbids. Where it makes a site's atoms differ, the largest is given. An NQR line leaves out the hyperfine field of that order, which would split it.", "The remaining notes are on the crystal's structure and ground state.", "Nearly all the compounds of Am from which the hull is built are copies of like elements' compounds, so a missing competing phase is likelier than usual.", "A partly filled 5f shell has several states in r²SCAN, and a calculation can end in one that is up to 0.1 eV per atom above the lowest, with another gap and another ranking of the magnetic orders. In our tests against measurement, r²SCAN bound trivalent americium too weakly, by about 0.8 eV for each Am atom, and tetravalent by 0.4. So it can make americium divalent where it really isn't.", "The ground state's moments on americium are the spins alone, without the orbital moments that spin–orbit coupling brings. In trivalent americium, the usual kind, the orbital moment cancels the spin, so americium may really have no moment.", "r²SCAN puts the filled 5f levels of americium too high and the empty ones too low, so the real gap may be much wider than r²SCAN's, as it was by 1.5 to 2 eV in our tests of three dioxides.", "With spin–orbit coupling a gap in r²SCAN is usually too narrow, so it needn't be nearer the real one than the gap without.", "r²SCAN can choose the wrong magnetic order, or give one to a crystal that really has none."], "values": {"sites": {"K": {"Vzz_1e21_V_per_m2": 1.97, "asymmetry": 0.0, "isotope": "39K", "quadrupole_coupling_size_MHz": 2.87, "highest_NQR_line_MHz": 1.43}, "Na": {"Vzz_1e21_V_per_m2": 0.73, "asymmetry": 0.0, "Vzz_axis": "along c (towards a neighbouring O)", "isotope": "23Na", "quadrupole_coupling_size_MHz": 1.83, "highest_NQR_line_MHz": 0.914}, "Am": {"Vzz_1e21_V_per_m2": null}, "Ta": {"Vzz_1e21_V_per_m2": 23.8, "asymmetry": 0.0, "isotope": "181Ta", "quadrupole_coupling_size_MHz": 1828, "highest_NQR_line_MHz": 392}, "O1": {"Vzz_1e21_V_per_m2": -0.028, "asymmetry": 0.0, "isotope": "17O", "quadrupole_coupling_size_MHz": 0.017, "highest_NQR_line_MHz": 0.005}, "O2": {"Vzz_1e21_V_per_m2": 1.24, "asymmetry": 0.27, "isotope": "17O", "quadrupole_coupling_size_MHz": 0.768, "highest_NQR_line_MHz": 0.227}}}, "structure": {"origin_choice": 2, "cell": {"a": 5.716, "c": 8.224}, "sites": [["K", "2a", 0.75, 0.25, 0], ["Na", "2c", 0.25, 0.25, 0.242], ["Am", "2b", 0.75, 0.25, 0.5], ["Ta", "2c", 0.25, 0.25, 0.742], ["O", "2c", 0.25, 0.25, 0.9659], ["O", "8j", 0.0192, 0.0192, 0.6714]], "relaxed_in": "r²SCAN", "starting_structure": "a guess, made by putting other elements into another crystal's structure, with its cell estimated from like compounds, by learned potentials and a fit to DFT's volumes"}, "ground_state": {"method": "r²SCAN", "program": "dft", "energy_above_hull_meV_per_atom": 0, "magnetic_order": "antiferromagnetic"}, "notes_on_the_results": {"notes": ["In 10²¹ V/m², Vzz comes out as +6.11 (asymmetry 0.00) at Am. That isn't given as a value, since the f shell may be partly filled, and this calculation can't be relied on for which of its orbitals are filled."]}, "run_times": {"this_property": ["r²SCAN single point with electric field gradients (18 atoms, 150 k-points, spin-polarised): 83 s on 4 vCPUs (Intel Xeon)."]}}